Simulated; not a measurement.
{"formula": "CdGeO3", "space_group": "Pnma", "property": "band gap", "method": {"name": "HSE06, without phonons or spin–orbit coupling, but for the values that name the coupling", "program": "dft", "known_error": "In our tests on 31 oxides and halides of Zn, Cd, Ga, In, Ge, Sn or Sb, HSE06's gap was nearly always narrower than the measured one, by 0.55 eV on average."}, "caution": "The crystal's structure or ground state is in some doubt; see the notes after the results.", "structure": {"cell": {"a": 5.279, "b": 7.445, "c": 5.225}, "sites": [["Cd", "4c", 0.0346, 0.25, 0.492], ["Ge", "4a", 0, 0, 0], ["O", "4c", 0.4746, 0.25, 0.5874], ["O", "8d", 0.2106, 0.5459, 0.7069]], "relaxed_in": "r²SCAN", "starting_structure": "a calculated one from the Materials Project"}, "values": {"band_gap_eV": 2.94, "gap_type": "direct", "valence_top_at": "Γ", "conduction_bottom_at": "Γ", "least_direct_gap_eV": 2.94, "band_gap_with_spin_orbit_eV": 2.94}, "ground_state": {"method": "r²SCAN", "program": "dft", "energy_above_hull_meV_per_atom": 82, "band_gap_eV": 1.92, "magnetic_order": "none"}, "notes_on_the_results": {"notes": ["Spin–orbit coupling doesn't change the gap in r²SCAN on this structure, and so is taken not to change HSE06's.", "The remaining notes are on the crystal's structure and ground state.", "Another structure of this formula, one from the Materials Project in space group I4_1/a, lies 77 meV per atom below the crystal."]}, "run_times": {"this_property": ["HSE06 single point with band energies (20 atoms, 54 k-points, bands at 6 k-points): 22 s on 16 vCPUs (AMD EPYC).", "r²SCAN+SOC single point with band energies (20 atoms, 54 k-points, with a search for the band edges over many further k-points): 15 s on 16 vCPUs (AMD EPYC).", "Together these used 9.9 vCPU-minutes.", "Of these, the runs added for a study of the band edges with spin–orbit coupling (methods run: r²SCAN+SOC) used 4.0 vCPU-minutes.", "A calculation may also rest on runs that weren't added for it."]}}